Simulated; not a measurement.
{"formula": "Li2Pb2NpO6", "space_group": "P-3", "property": "electric field gradients and quadrupole couplings", "method": {"name": "r²SCAN+rVV10", "program": "dft", "known_error": "In our tests on 74 crystals, none a known magnet or with a U, 83 quadrupole couplings lay typically 10% from the measured ones, but small ones can be far off, and in four salts with nearly degenerate d orbitals Fe's Mössbauer splittings were mostly 1.6 to 3 times too large."}, "notes": ["The gradients are for atoms at rest. Vzz is the tensor's principal value of largest size. A coupling is the size of eQVzz/h, for the isotope's tabulated quadrupole moment Q (Stone, IAEA, INDC(NDS)-0833, 2021).", "Spin–orbit coupling is left out, which can move the gradients at and beside Pb and Np. In our tests it moved some heavy elements' by next to nothing, and Bi's in Bi₂Se₃ by over half.", "We haven't compared a gradient at Pb with measurement, so the known error doesn't cover it.", "The gradients are those of the magnetic state, whose order, uneven filling of the orbitals or slight distortion can give a site a gradient or an asymmetry that the structure's symmetry forbids. Where it makes a site's atoms differ, the largest is given. An NQR line leaves out the hyperfine field of that order, which would split it.", "The remaining notes are on the crystal's structure and ground state.", "A partly filled 5f shell has several states in r²SCAN, and a calculation can end in one that is up to 0.1 eV per atom above the lowest, with another gap and another ranking of the magnetic orders.", "The ground state's moments on neptunium are the spins alone, without the orbital moments that spin–orbit coupling brings. The real moments on neptunium, and their order, may be quite different, or they may vanish.", "r²SCAN puts the filled 5f levels of neptunium too high and the empty ones too low, so the real gap may be much wider than r²SCAN's, as it was by 1.5 to 2 eV in our tests of three dioxides.", "With spin–orbit coupling a gap in r²SCAN+rVV10 is usually too narrow, so it needn't be nearer the real one than the gap without.", "r²SCAN+rVV10 can choose the wrong magnetic order, or give one to a crystal that really has none."], "caution": "The crystal's structure or ground state is in some doubt; see the notes after the results.", "values": {"sites": {"Li": {"Vzz_1e21_V_per_m2": 0.197, "asymmetry": 0.0, "Vzz_axis": "along c", "isotope": "7Li", "quadrupole_coupling_size_MHz": 0.191, "highest_NQR_line_MHz": 0.095}, "Pb": {"Vzz_1e21_V_per_m2": -37.5, "asymmetry": 0.0}, "Np": {"Vzz_1e21_V_per_m2": null}, "O": {"Vzz_1e21_V_per_m2": 5.11, "asymmetry": 0.22, "isotope": "17O", "quadrupole_coupling_size_MHz": 3.16, "highest_NQR_line_MHz": 0.94}}}, "structure": {"cell": {"a": 5.352, "c": 6.996}, "sites": [["Li", "2d", "1/3", "2/3", 0.0861], ["Pb", "2d", "1/3", "2/3", 0.6476], ["Np", "1a", 0, 0, 0], ["O", "6g", 0.012, 0.3259, 0.8353]], "relaxed_in": "r²SCAN+rVV10", "starting_structure": "a calculated one from the Alexandria database"}, "ground_state": {"method": "r²SCAN+rVV10", "program": "dft", "energy_above_hull_meV_per_atom": 63, "magnetic_order": "ferromagnetic", "kind_of_order_is_decided_in_this_method": false}, "notes_on_the_results": {"notes": ["In 10²¹ V/m², Vzz comes out as +1.6 (asymmetry 0.00) at Np. That isn't given as a value, since the f shell may be partly filled, and this calculation can't be relied on for which of its orbitals are filled.", "The remaining notes are on the crystal's structure and ground state.", "The magnetic order is undecided, since the lowest states are too close to rank with confidence.", "The gap depends on the order: in r²SCAN+rVV10 and on the same k-points, another state, with opposed spins and no net moment, has a gap that is 0.06 eV wider."]}, "run_times": {"this_property": ["r²SCAN+rVV10 single point with electric field gradients (11 atoms, 294 k-points, spin-polarised): 23 s on 16 vCPUs (Intel Xeon)."]}}